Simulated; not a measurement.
{"formula": "NdIr2", "space_group": "Fd-3m", "property": "relaxed structure and ground state", "method": {"name": "PBEsol", "program": "VASP 6.6.1", "in_general": "The crystal is relaxed with density functional theory in VASP, a plane-wave PAW code, using PBEsol, a GGA functional, with spin. DFT starts from a learned potential's guess (PET-MAD or PET-OMat) where that lies near the starting structure, and from the starting structure too where the guess goes far. A few collinear magnetic orders are tried wherever a moment survives, and the relaxation keeps the starting symmetry unless such an order lowers it. All this is at 0 K, for perfectly ordered crystals, without zero-point energy, spin–orbit coupling, a Hubbard U or long-range dispersion forces. VASP gives the energies, forces and stresses, and our own optimiser moves the atoms and the cell, with the stress corrected for the finite cutoff.", "caveats": ["Holding 4f in the core can leave false steps in formation energy against La and Lu, which keep it in the valence. We haven't measured them in PBEsol. A frozen 4f shell overstates the lanthanides' contraction. In our r²SCAN tests against measured cells, insulators' volumes were typically 2% too large with Pr or Nd and 1 to 2% too small with Dy to Tm, against 0.5% too large with Y, La or Lu.", "Our PAW files hold the 4f electrons of Nd in the core, as those of a trivalent ion, so its 4f moments and levels are left out unless a method treats that shell by name."]}, "notes": ["Nd is calculated as trivalent, with its 4f electrons held in the core, so their moment and levels are left out.", "Holding 4f in the core can leave false steps in formation energy against La and Lu, which keep it in the valence. We haven't measured them in PBEsol. A frozen 4f shell overstates the lanthanides' contraction. In our r²SCAN tests against measured cells, insulators' volumes were typically 2% too large with Pr or Nd and 1 to 2% too small with Dy to Tm, against 0.5% too large with Y, La or Lu."], "structure": {"origin_choice": 2, "cell": {"a": 7.591}, "sites": [["Nd", "8a", 0.125, 0.125, 0.125], ["Ir", "16d", 0.5, 0.5, 0.5]], "relaxed_in": "PBEsol", "starting_structure": "a measured one from the Crystallography Open Database", "before_relaxation": {"space_group": "Fd-3m", "origin_choice": 2, "cell": {"a": 7.605}, "sites": [["Nd", "8a", 0.125, 0.125, 0.125], ["Ir", "16d", 0.5, 0.5, 0.5]]}}, "values": {"volume_Å3_per_atom": 18.23, "density_g_per_cm3": 16.05, "formation_energy_eV_per_atom": -0.675, "band_gap_eV": 0.0, "magnetic_order_without_4f_moments": "none"}, "measured": ["Measured at an unlisted temperature: a = 7.605 Å (Lawrence et al., Physical Review B 29, 568, 1984; COD 1538594). The relaxed volume is 0.6% smaller."], "notes_on_the_results": {"notes": ["Relaxed NdIr₂: space group Fd-3m, 6 atoms in the primitive cell, 18.23 Å³ per atom, 16.05 g/cm³", "Neighbours: Nd has 12 Ir at 3.15 Å and 4 Nd at 3.29 Å. Ir has 6 Ir at 2.68 Å and 6 Nd at 3.15 Å [icosahedron].", "Formation energy: −0.675 eV per atom, from double hcp Nd (space group P6_3/mmc) and fcc Ir (space group Fm-3m).", "Magnetism: no moments. No lower state came from starting with parallel spins. Nd's 4f moment is left out, since its 4f electrons are held in the core.", "Band gap (PBEsol): none, so it is a metal. The density of states at the Fermi level, averaged over about 0.1 eV, is 0.42 per eV per atom."]}, "run_times": {"this_calculation": ["VASP, PBEsol single point, 4 runs (6 atoms): from 22 s (6×6×6 k-mesh, light settings) to 43 s (6×6×6 k-mesh, spin-polarised, light settings) on 16 vCPUs, summing to 1.9 min.", "The learned potential PET-OMat, finite-difference Hessian to precondition DFT's relaxation (6 atoms): 10 s on 4 vCPUs (AMD EPYC).", "VASP, PBEsol relaxation (6 atoms, 6×6×6 k-mesh, 3 steps): 51 s on 16 vCPUs (AMD EPYC).", "VASP, PBEsol single point with band energies (6 atoms, 432 k-points, bands at 45 k-points): 39 s on 16 vCPUs (AMD EPYC).", "Together these used 55 vCPU-minutes."]}}